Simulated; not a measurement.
{"title": "A matched pair for the selective deposition of HfO₂: HfCp(NMe₂)₃, with triazole as the inhibitor, on W(110) and on SiO₂", "precursor": "HfCp(NMe₂)₃ [(cyclopentadienyl)tris(dimethylamido)hafnium]", "inhibitor": "triazole [1,2,4-triazole]", "co-reactant": "H₂O [water]", "series": ["Selective deposition: HfCp(NMe₂)₃ [(cyclopentadienyl)tris(dimethylamido)hafnium], after each inhibitor, on two surfaces. The first is bare W(110), and the second is amorphous SiO₂ with 4.1 OH per nm²"], "method": "Plane-wave PAW DFT, on periodic slabs. Learned potentials quenched any glass and proposed the poses and paths, and r²SCAN+rVV10 refined the lowest, so it gives the structures, bond lengths and charges. The other functionals' energies are single points on those structures, with hybrids only where the slab has a gap. A lower pose or path may exist, and only a few sorts of first reaction were searched. On a layer those were up to three sorts at what is left of the surface, and one attack on the inhibitor.", "known_errors": "Such calculations failed our test of whether they predict a measured selectivity. A kinetic rule, which we fixed beforehand, turned their energies into a call of growth on one surface, on the other, or with no selectivity. It was right for 22 of 50 published cases (44%), where always saying “no selectivity” is right for 25. Of the 25 selective cases it got 6 and had 3 backwards, and it called 9 of the other 25 selective. Where all the functionals agreed it was right for 19 of 38. On 24 further cases it got 11, as does that same guess. This tests the slabs, the energies and that rule together, and says nothing of any one energy's accuracy. The simpler comparisons of rates that are given here weren't tested themselves, and neither they nor the methods' agreement should be read as a forecast of whether or where a film grows. Each surface is one small, ideal patch, which is taken to stay as it is. A rate is that of the most reactive site that was found, however scarce, so a face with few such sites can seem as reactive as one with many. Steps, grain boundaries, dirt, later reactions, the precursor's decomposition in the gas and the growth of nuclei are left out, so a ratio of first steps' rates isn't a film's selectivity. This method's transition states missed our check against measurements: r²SCAN+rVV10 put 18 of 19, mostly of small molecules on silicon and metals, lower against the gas than experiments do, and was off by 0.38 eV on average (76% of their mean size, or 3.7 decades in a rate at 250 °C), and rev-vdW-DF2 by 0.30 eV (59%). A second check judged r²SCAN+rVV10's mean errors by pass marks that we fixed beforehand. Its measurements are mostly of small molecules, and its desorptions mostly of weakly bound ones, near 200 K. The 55 free-energy barriers to desorption from metals were 22% off, mostly too high, which passes, but is no better than guessing one value for all (rev-vdW-DF2 was 30% off, mostly too low, and misses). Without Au and Ag r²SCAN+rVV10's error is 32%, which would miss. The 31 on bare oxides and graphite were 18% off, which passes (rev-vdW-DF2 was 29% off, and misses). The 20 prefactors of desorption were 1.5 decades off, mostly too high, which only just passes, but is no better than guessing one value for all. The 16 free-energy barriers to a first reaction on metals were 26% off, mostly too low, which misses (rev-vdW-DF2 was 26% off, mostly too low, and misses). The 14 free-energy barriers to a layer's decomposition on metals were 51% off, mostly too high, which misses, and is no better than guessing one value for all (rev-vdW-DF2 was 50% off, and misses). The worst was four times too high, in a perfect layer that left its fragments no free site, and 3 more layers gave no value. The 10 chances that a precursor reacts at a collision were 4.2 decades off, too high in 8, which misses, and is no better than guessing one value for all (rev-vdW-DF2 was 4.0 decades off, too high in 8, and misses). About half of those references are our estimates from the dose that saturates a face, whereas the calculation is for its best site. The 12 chances that H₂ or CH₄ reacts at a collision with a metal were 1.6 decades off, too high in 12, which passes (rev-vdW-DF2 was 1.0 decades off, too high in 10, and passes). The 43 full layers' densities were 27% off, which misses. On metals the outcome was right for 42 of 43 molecules that react on heating, and 18 of 27 that leave whole, which misses. Another 5 of its slowest cases hadn't ended. No rate was checked for a precursor of Mo, Ru or Hf, on a native oxide, or for any precursor on a layer. The SiO₂ slab isn't in its lowest form. The values here count from the slab as it was prepared, unless they say otherwise.", "definitions": "Energies are electronic ones, in eV, with no zero-point term. A binding energy, a top and a reaction energy count from the surface and the molecule apart, and are negative where they lie lower. A reaction's top is its highest saddle, or what stands in for one, and its products may lie higher still. Its barrier is that top above the whole molecule's bound state, as it's given. No barrier was searched between that state and the gas or a path's start, so the desorption barrier is taken as the binding's size. A reaction's values are those of the site where its path was followed, and its product may lie lower at another. A table of the fastest reaction's rates takes each method's own fastest at each temperature. But on a layer each reaction's way in from the gas was followed too, and gives the top where it's the harder step. A layer's loss counts from the intact layer, with any co-reactant apart. It's that of one of the better-held molecules, so a weaker one may go sooner, and the last ones later. A method that has no value for it is given r²SCAN+rVV10's in the fates. Those and the uptakes are a freshly dosed layer's, before any co-reactant. A star marks what is bound to the surface, and ·H a molecule or ligand that has taken up a hydrogen.", "rates": {"about": "Rates are by transition-state theory, from each named method's energies on r²SCAN+rVV10's structures, with a value for each temperature. The spread is the range of the methods' logarithms. rev-vdW-DF2 and optB88-vdW are close kin, so their agreement shows little. Gases are ideal, with their translation, rigid rotation, symmetry number and spin. Calculated vibrations are r²SCAN+rVV10's harmonic ones, of the whole molecule and of the surface's light atoms that it engages. A small imaginary one counts as real, and any under 50 cm⁻¹ is raised to that. Estimated vibrations come from a rule of ours, which turns a gas's rigid motions into soft vibrations and is fitted to calculated ones, so their prefactors are only typical ones. On 919 calculated states, most of them outside that fit, it misses the free energy's thermal part by 12% on average (about 13-fold in a rate at 280 °C), and by far more with bulky ligands, so it's shifted to match a like calculated state where there is one. For a bulky precursor that is bonded or reacting on an insulator's layer, that shift instead comes from fits of ours to how tightly its structure is held, made on about 4,000 calculated states. With each face left out in turn, they miss those states' thermal part by 5% on average (about threefold in a rate at 250 °C). They're less sure in the most crowded states, and at a top that is no saddle. On a conductor's layer the same fits are used, and are less sure, since they were made on insulators. They're corrected there by half of their mean miss on the clean face, for that precursor or else for others. Every site is taken to cover 0.2 nm², to match the calculated one, to ignore its neighbours and to trap each molecule that strikes it while it's empty. Desorption follows from that by detailed balance. “At once” marks a constant over kT/h, about 10¹³ s⁻¹, where this theory fails and no spread is given. A reaction's rate is how fast an unreacted site is converted for good, if that were its only reaction. A product can fall back until its by-product leaves, or until a further step uses it up, which is assumed to take a second. Only the time that a site spends unreacted is counted, so a rate can exceed that step's. A reaction with no barrier, whose product lies below the bound molecule, is taken straight from the gas, with no wait as that molecule, so its rate is an upper limit. A layer's group that leaves as a molecule counts as lost only once it's in the gas. An H atom that splits off an arriving molecule on a metal is assumed not to return. The rate includes the wait for a molecule, so it can't exceed the collisions, and methods that all reach that limit may still differ on the barrier. Tunnelling, other conformers and a weakly bound molecule's free gliding are left out, so the spread isn't the whole error. These are single steps on an ideal face, and not rates of growth.", "celsius": [150, 250, 350], "pressures_Pa": {"precursor": 10, "inhibitor": 100, "co-reactant": 100}}, "surfaces": {"W(110)": {"is": "bare W(110)", "work_function_eV": {"r²SCAN+rVV10": 4.99}}, "SiO₂": {"is": "amorphous SiO₂ with 4.1 OH per nm²", "note": "This is one patch of 1.5 nm² of one glass, whose sites differ from each other and from other patches'. It has strained small rings, and hollows about 5 Å deep.", "slab's_band_edges_from_the_vacuum_eV": {"r²SCAN+rVV10": {"highest_filled": -8.15, "lowest_empty": -1.93}, "HSE06-D3(BJ)": {"highest_filled": -9.09, "lowest_empty": -1.75}}}}, "precursor_on_the_clean_surfaces": {"W(110)": {"cell": "1.13 nm², 64 atoms before the gas, 3×3 k-points and 510 eV", "doubts": ["Some of these results are doubtful; see the notes after them."], "whole_molecule": {"held_by": "3 bonds between its Hf and the face's W, 7 bonds between its C and the face's W and 2 bonds between its N and the face's W", "shortest_distances_Å": {"its Hf to the face's W": 2.91, "its C to the face's W": 2.22, "its N to the face's W": 2.3}, "its_most_stretched_bond": "Hf–C, by 90%", "bader_charge_of_the_bound_molecule_e": -1.34, "binding_energy_eV": {"r²SCAN+rVV10": -4.46, "rev-vdW-DF2": -3.85, "optB88-vdW": -3.6, "spread": "0.86 eV (19%)"}, "vibrations": "calculated", "desorption": {"log10_prefactor_per_second_at_250_C": 22.3, "log10_rate_constant_per_second": {"r²SCAN+rVV10": [-31.5, -21.2, -14.2], "rev-vdW-DF2": [-24.2, -15.3, -9.3], "optB88-vdW": [-21.2, -12.9, -7.2], "spread": [10.3, 8.3, 7.0]}}}, "fastest_reaction_by_r²SCAN+rVV10_at_250_C": {"equation": "HfCp(NMe₂)₃ → C₁₁H₂₂HfN₃* + H*, by C–H scission", "doubts": ["Its top is the highest structure on the lowest way through all that DFT's search calculated, and may be no true saddle.", "Some of these results are doubtful; see the notes after them."], "sort": "scission of one of its C–H bonds", "lengths_at_its_top_Å": {"C–H, parting": 1.48}, "bader_charge_of_the_gas's_atoms_at_its_end_e": -2.16, "vibrations": "calculated", "log10_prefactor_per_second_at_250_C": 12.9, "notes_on_the_results": {"doubts": ["An approximate top stands in for its transition state, so its rate is rough.", "On its path the molecule comes near its periodic image, so the values include that contact."]}}, "other_reactions": [{"equation": "HfCp(NMe₂)₃ → Hf(C₅H₅)(NMe₂)₂* + NMe₂*", "doubts": ["Some of these results are doubtful; see the notes after them."], "notes_on_the_results": {"doubts": ["On its path the molecule comes near its periodic image, so the values include that contact.", "Its reaction energy is that of a lower form of the product, to which no way was calculated."]}}, {"equation": "HfCp(NMe₂)₃ → Hf(NMe₂)₃* + C₅H₅*", "no_result": "DFT followed it, but its top, its product or its rate was unsound, so its values are left out. As calculated it wasn't clearly faster than those that are given, though it might be."}], "notes_on_the_results": {"doubts": ["The bound molecule comes within 2.2 Å of its periodic image, so its energy includes that contact.", "The bound molecule has a bond far longer than in the gas (Hf–C, by 90%), so it's only loosely called whole. Its binding, and the barriers that count from it, are those of a molecule that has already opened or partly come apart."]}}, "SiO₂": {"cell": "1.45 nm², 101 atoms before the gas, 1×1 k-points and 540 eV", "doubts": ["Some of these results are doubtful; see the notes after them."], "whole_molecule": {"held_by": "1 hydrogen bond between its N and the face's H", "shortest_distances_Å": {"its N to the face's H": 1.6}, "its_most_stretched_bond": "Hf–N, by 5%", "bader_charge_of_the_bound_molecule_e": 0.15, "binding_energy_eV": {"r²SCAN+rVV10": -1.3, "rev-vdW-DF2": -1.15, "optB88-vdW": -1.51, "HSE06-D3(BJ)": -1.37, "ωB97M-V": -1.32, "spread": "0.36 eV (28%)"}, "vibrations": "calculated", "desorption": {"log10_prefactor_per_second_at_250_C": 20.6, "log10_rate_constant_per_second": {"r²SCAN+rVV10": [6.2, 9.0, 10.9], "rev-vdW-DF2": [8.0, 10.4, 12.0], "optB88-vdW": [3.7, 6.9, 9.1], "HSE06-D3(BJ)": [5.4, 8.3, 10.3], "ωB97M-V": [6.0, 8.8, 10.7], "spread": [4.3, 3.5, 2.9]}}}, "fastest_reaction_by_r²SCAN+rVV10_at_250_C": {"equation": "O–H* + HfCp(NMe₂)₃ → O–Hf(C₅H₅)(NMe₂)₂* + HNMe₂", "sort": "exchange of its NMe₂ with the face's O–H", "lengths_at_its_top_Å": {"O–H, parting": 1.85, "H–N, forming": 1.02, "Hf–O, forming": 2.92}, "reaction_energy_with_the_by_product_in_the_gas_eV": {"r²SCAN+rVV10": -1.74, "rev-vdW-DF2": -1.66, "optB88-vdW": -1.95, "HSE06-D3(BJ)": -1.9, "ωB97M-V": -1.85, "spread": "0.29 eV (17%)"}, "desorption_barrier_of_the_by_product_eV": {"r²SCAN+rVV10": 0.58, "rev-vdW-DF2": 0.46, "optB88-vdW": 0.57, "HSE06-D3(BJ)": 0.44, "ωB97M-V": 0.62, "spread": "0.18 eV (31%)"}, "vibrations": "calculated"}, "other_reactions": [{"equation": "O–H* + HfCp(NMe₂)₃ → O–Hf(NMe₂)₃* + CpH", "doubts": ["Some of these results are doubtful; see the notes after them."], "r²SCAN+rVV10": {"reaction_energy_with_the_by_product_in_the_gas_eV": -0.67}, "notes_on_the_results": {"doubts": ["Another proposed path, which might be lower, came to nothing in DFT."]}}], "notes_on_the_results": {"doubts": ["One of its paths starts from a minimum at about -1.8 eV in r²SCAN+rVV10, which lies below the bound molecule but wasn't counted as whole. A molecule that settles there is held more firmly, and may face higher barriers, than is given."]}}}, "inhibitor_on_the_clean_surfaces": {"W(110)": {"cell": "1.13 nm², 64 atoms before the gas, 3×3 k-points and 510 eV", "whole_molecule": {"held_by": "3 bonds between its N and the face's W and 5 bonds between its C and the face's W", "shortest_distances_Å": {"its N to the face's W": 2.11, "its C to the face's W": 2.38}, "its_most_stretched_bond": "C–N, by 11%", "bader_charge_of_the_bound_molecule_e": -1.19, "binding_energy_eV": {"r²SCAN+rVV10": -2.57, "rev-vdW-DF2": -2.18, "optB88-vdW": -2.04, "spread": "0.53 eV (21%)"}, "vibrations": "calculated", "desorption": {"log10_prefactor_per_second_at_250_C": 18.7, "log10_rate_constant_per_second": {"r²SCAN+rVV10": [-11.9, -6.0, -2.1], "rev-vdW-DF2": [-7.2, -2.2, 1.2], "optB88-vdW": [-5.6, -0.9, 2.2], "spread": [6.3, 5.1, 4.3]}}}, "fastest_reaction_by_r²SCAN+rVV10_at_250_C": {"equation": "triazole → C₂H₂N₃* + H*, by C–H scission", "doubts": ["Some of these results are doubtful; see the notes after them."], "sort": "scission of one of its C–H bonds", "bader_charge_of_the_gas's_atoms_at_its_end_e": -1.47, "reaction_energy_eV": {"r²SCAN+rVV10": -2.93, "rev-vdW-DF2": -2.45, "optB88-vdW": -2.32, "spread": "0.61 eV (21%)"}, "vibrations": "calculated", "notes_on_the_results": {"doubts": ["No barrier was found on the path to its product, so its rate is an upper limit.", "Its path starts from a shallow minimum 0.97 eV above the bound molecule in r²SCAN+rVV10, so a molecule that has settled needs at least that much."]}}, "other_reactions": [{"equation": "triazole → C₂H₃N₃*, with its ring open", "doubts": ["Some of these results are doubtful; see the notes after them."], "r²SCAN+rVV10": {"reaction_energy_eV": -5.13}, "notes_on_the_results": {"doubts": ["Its reaction energy is that of a lower form of the product, to which no way was calculated."]}}, {"equation": "triazole → C₂H₂N₃* + H*, by N–H scission", "doubts": ["Some of these results are doubtful; see the notes after them."], "r²SCAN+rVV10": {"reaction_energy_eV": -2.97}, "notes_on_the_results": {"doubts": ["Its reaction energy is that of a lower form of the product, to which no way was calculated."]}}]}, "SiO₂": {"cell": "1.45 nm², 101 atoms before the gas, 1×1 k-points and 540 eV", "whole_molecule": {"held_by": "2 hydrogen bonds between its N and the face's H and 1 hydrogen bond between its H and the face's O", "shortest_distances_Å": {"its N to the face's H": 1.81, "its H to the face's O": 1.92}, "bader_charge_of_the_bound_molecule_e": 0.07, "binding_energy_eV": {"r²SCAN+rVV10": -1.26, "rev-vdW-DF2": -1.18, "optB88-vdW": -1.33, "HSE06-D3(BJ)": -1.24, "ωB97M-V": -1.26, "spread": "0.15 eV (12%)"}, "vibrations": "calculated", "desorption": {"log10_prefactor_per_second_at_250_C": 17.3, "log10_rate_constant_per_second": {"r²SCAN+rVV10": [3.5, 6.2, 7.9], "rev-vdW-DF2": [4.5, 6.9, 8.6], "optB88-vdW": [2.6, 5.4, 7.3], "HSE06-D3(BJ)": [3.8, 6.4, 8.1], "ωB97M-V": [3.5, 6.2, 8.0], "spread": [1.9, 1.5, 1.3]}}}, "fastest_reaction_by_r²SCAN+rVV10_at_250_C": {"equation": "OH* + triazole → C₂H₂N₃* + H₂O", "sort": "condensation of its N–H with the face's O–H group", "lengths_at_its_top_Å": {"N–H, parting": 1.01, "Si–O, parting": 1.68, "H–O, forming": 2.32, "Si–N, forming": 2.07}, "reaction_energy_with_the_by_product_in_the_gas_eV": {"r²SCAN+rVV10": 0.5, "rev-vdW-DF2": 0.46, "optB88-vdW": 0.4, "HSE06-D3(BJ)": 0.43, "ωB97M-V": 0.46, "spread": "0.10 eV (20%)"}, "desorption_barrier_of_the_by_product_eV": {"r²SCAN+rVV10": 0.73, "rev-vdW-DF2": 0.71, "optB88-vdW": 0.74, "HSE06-D3(BJ)": 0.73, "ωB97M-V": 0.67, "spread": "0.07 eV (10%)"}, "vibrations": "calculated", "log10_prefactor_per_second_at_250_C": 11.4}, "other_reactions": [{"equation": "triazole → C₂H₂N₃* + H*, by N–H scission, opening one of the face's Si–O bonds", "r²SCAN+rVV10": {"reaction_energy_eV": -0.12}, "notes_on_the_results": {"doubts": ["At 250 °C its product mostly falls back."]}}]}}, "inhibitor_layers": {"W(110)": {"form": "a layer of C₂H₃N₃ from triazole, held by N–W and C–W bonds (triazole → C₂H₃N₃*)", "doubts": ["Some of these results are doubtful; see the notes after them."], "molecules_in_the_cell": 4, "molecules_per_nm2": 2.7, "height_Å": 2.8, "bonds_to_the_face": {"C–W": {"for_each_molecule": 2.8, "mean_Å": 2.37}, "N–W": {"for_each_molecule": 6.0, "mean_Å": 2.14}}, "share_of_the_face_hidden_from_above": 0.72, "widest_opening_from_above_Å": 3.0, "widest_opening_with_one_missing_Å": 5.7, "energy_of_adding_the_first_eV": {"r²SCAN+rVV10": -5.58, "rev-vdW-DF2": -5.03, "optB88-vdW": -4.9, "spread": "0.68 eV (12%)"}, "notes_on_the_results": {"doubts": ["Its first molecule's energy is -5.58 eV in r²SCAN+rVV10, where the separate calculation of its reactions on the clean face gave -5.13, at another site or in another pose or cell."]}}, "SiO₂": {"form": "a layer of C₂H₂N₃ from triazole, held by N–Si bonds, in place of some of the face's OH (triazole + OH* → C₂H₂N₃* + H₂O)", "molecules_in_the_cell": 5, "molecules_per_nm2": 3.4, "height_Å": 2.0, "bonds_to_the_face": {"N–Si": {"for_each_molecule": 1.0, "mean_Å": 1.75}}, "hydrogen_bonds": {"the face's O–H to its N": {"for_each_molecule": 0.2, "mean_Å": 1.77}}, "share_of_the_face_hidden_from_above": 0.66, "widest_opening_from_above_Å": 3.5, "widest_opening_with_one_missing_Å": 3.4, "face's_protons_left_in_the_cell": {"O–H": 1}, "energy_of_adding_the_first_eV": {"r²SCAN+rVV10": 0.08, "rev-vdW-DF2": 0.05, "optB88-vdW": -0.01, "HSE06-D3(BJ)": 0.02, "ωB97M-V": 0.09, "spread": "0.10 eV"}, "loss_by_heat": {"equation": "C₂H₂N₃* + H* → triazole", "doubts": ["Some of these results are doubtful; see the notes after them."], "reaction_energy_with_the_by_product_in_the_gas_eV": {"r²SCAN+rVV10": 2.02, "rev-vdW-DF2": 1.86, "optB88-vdW": 2.08, "HSE06-D3(BJ)": 1.97, "ωB97M-V": 2.05, "spread": "0.22 eV (11%)"}, "vibrations": "calculated", "log10_rate_per_molecule_per_second": {"r²SCAN+rVV10": [-5.5, -1.1, 1.9], "rev-vdW-DF2": [-3.6, 0.4, 3.2], "optB88-vdW": [-6.2, -1.7, 1.4], "HSE06-D3(BJ)": [-4.9, -0.6, 2.3], "ωB97M-V": [-5.9, -1.4, 1.6], "spread": [2.6, 2.1, 1.8]}, "notes_on_the_results": {"doubts": ["Another proposed path, which might be lower, came to nothing in DFT.", "The step C₂H₂N₃* + H* → triazole uses up a cell's 1 remaining acidic H, so by itself it can take at most 1 of its 5 molecules, and only thins the layer.", "The layer is crowded, in that its weakest molecule gains 0.6 eV less than a lone one in r²SCAN+rVV10. Any one molecule's loss can relieve that, so a fast loss may only thin the layer."]}}, "notes_on_the_results": {"doubts": ["By r²SCAN+rVV10 this form wouldn't be taken up in 100 s at 100 Pa and then stay for a second, between 100 and 300 °C, so the layer may not form.", "At 200 °C, with the inhibitor at 100 Pa and what it gives off at 0.1 Pa, this layer's free energy is about 1.7 eV a cell above that of a layer of 1 molecule, by r²SCAN+rVV10 and a lone molecule's thermal terms. So it would fill only with more of the inhibitor, or less of that gas."]}}}, "precursor_on_a_full_layer": {"W(110)": {"cell": "1.48 nm², with 116 atoms in the slab and its layer, 2×2 k-points and a cutoff of 510 eV", "not_searched": ["No further reaction was searched, since in the learned potential the precursor reacts freely with the face itself."], "whole_molecule": {"held_by": "no bond or hydrogen bond, going by distances", "shortest_distances_Å": {"its N to an inhibitor's H": 2.3}, "height_of_its_Hf_above_the_undisturbed_layer's_highest_heavy_atom_Å": 3.3, "bader_charge_of_the_bound_molecule_e": -0.01, "binding_energy_eV": {"r²SCAN+rVV10": -1.21, "rev-vdW-DF2": -1.08, "optB88-vdW": -1.37, "spread": "0.29 eV (24%)"}, "vibrations": "estimated", "desorption": {"log10_prefactor_per_second_at_250_C": 19.1, "log10_rate_constant_per_second": {"r²SCAN+rVV10": [6.0, 8.6, 10.2], "rev-vdW-DF2": [7.6, 9.8, 11.3], "optB88-vdW": [4.1, 7.0, 8.9], "spread": [3.5, 2.8, 2.4]}}}, "fastest_reaction_by_r²SCAN+rVV10_at_250_C": {"equation": "HfCp(NMe₂)₃ → C₁₁H₂₂HfN₃* + H*, by C–H scission", "doubts": ["Some of these results are doubtful; see the notes after them."], "sort": "scission of one of its C–H bonds", "lengths_at_its_top_Å": {"C–H, parting": 1.82}, "reaction_energy_eV": {"r²SCAN+rVV10": -0.52, "optB88-vdW": -0.6}, "vibrations": "estimated", "log10_prefactor_per_second_at_250_C": 12.0, "notes_on_the_results": {"doubts": ["By r²SCAN+rVV10 at 250 °C its H could return within a second, so its rate holds only if that H is carried off.", "Its product has a HfC₁₁H₂₂N₃ with no bond to the face or the layer. Whether that would stay wasn't calculated."]}}}, "SiO₂": {"note": "These take the layer as given, though r²SCAN+rVV10 doesn't show it to stay at 150 or 250 or 350 °C.", "cell": "1.45 nm², with 126 atoms in the slab and its layer, 1×1 k-points and a cutoff of 540 eV", "not_searched": ["The clean face's reaction O–H* + HfCp(NMe₂)₃ → O–Hf(NMe₂)₃* + CpH wasn't searched here."], "whole_molecule": {"held_by": "no bond or hydrogen bond, going by distances", "shortest_distances_Å": {"its N to an inhibitor's H": 2.38}, "height_of_its_Hf_above_the_undisturbed_layer's_highest_heavy_atom_Å": 1.8, "bader_charge_of_the_bound_molecule_e": 0.04, "binding_energy_eV": {"r²SCAN+rVV10": -0.91, "rev-vdW-DF2": -0.78, "optB88-vdW": -1.15, "HSE06-D3(BJ)": -0.89, "ωB97M-V": -1.03, "spread": "0.37 eV (41%)"}, "vibrations": "estimated", "desorption": {"log10_prefactor_per_second_at_250_C": 19.1, "log10_rate_constant_per_second": {"r²SCAN+rVV10": [9.6, 11.4, 12.7], "rev-vdW-DF2": [11.1, 12.7, "at once"], "optB88-vdW": [6.8, 9.1, 10.7], "HSE06-D3(BJ)": [9.8, 11.6, 12.8], "ωB97M-V": [8.1, 10.3, 11.7], "spread": [4.3, 3.6, null]}}}}}, "precursor_on_a_layer_with_one_molecule_missing": {"W(110)": {"cell": "1.48 nm², with 108 atoms in the slab and its layer, 2×2 k-points and a cutoff of 510 eV", "not_searched": ["No further reaction was searched, since in the learned potential the precursor reacts freely with the face itself."], "whole_molecule": {"held_by": "bonding of its C to the face's W", "shortest_distances_Å": {"its C to the face's W": 2.14}, "height_of_its_Hf_above_the_undisturbed_layer's_highest_heavy_atom_Å": 2.1, "bader_charge_of_the_bound_molecule_e": -1.0, "binding_energy_eV": {"r²SCAN+rVV10": -2.44, "rev-vdW-DF2": -2.13, "optB88-vdW": -2.08, "spread": "0.36 eV (15%)"}, "vibrations": "estimated", "desorption": {"log10_prefactor_per_second_at_250_C": 20.5, "log10_rate_constant_per_second": {"r²SCAN+rVV10": [-9.0, -3.3, 0.5], "rev-vdW-DF2": [-5.2, -0.3, 3.0], "optB88-vdW": [-4.6, 0.2, 3.4], "spread": [4.4, 3.5, 2.9]}}}, "fastest_reaction_by_r²SCAN+rVV10_at_250_C": {"equation": "HfCp(NMe₂)₃ → C₁₁H₂₂HfN₃* + H*, by C–H scission", "sort": "scission of one of its C–H bonds", "lengths_at_its_top_Å": {"C–H, parting": 1.58}, "reaction_energy_eV": {"r²SCAN+rVV10": -3.29, "rev-vdW-DF2": -2.86, "optB88-vdW": -2.82, "spread": "0.47 eV (14%)"}, "vibrations": "estimated", "log10_prefactor_per_second_at_250_C": 13.8}}, "SiO₂": {"note": "These take the layer as given, though r²SCAN+rVV10 doesn't show it to stay at 150 or 250 or 350 °C.", "cell": "1.45 nm², with 121 atoms in the slab and its layer, 1×1 k-points and a cutoff of 540 eV", "not_searched": ["The clean face's reaction O–H* + HfCp(NMe₂)₃ → O–Hf(NMe₂)₃* + CpH wasn't searched here."], "whole_molecule": {"held_by": "no bond or hydrogen bond, going by distances", "shortest_distances_Å": {"its Hf to an inhibitor's H": 3.18}, "height_of_its_Hf_above_the_undisturbed_layer's_highest_heavy_atom_Å": 1.7, "bader_charge_of_the_bound_molecule_e": 0.04, "binding_energy_eV": {"r²SCAN+rVV10": -0.93, "rev-vdW-DF2": -0.86, "optB88-vdW": -1.18, "HSE06-D3(BJ)": -0.98, "ωB97M-V": -1.04, "spread": "0.32 eV (34%)"}, "vibrations": "estimated", "desorption": {"log10_prefactor_per_second_at_250_C": 19.1, "log10_rate_constant_per_second": {"r²SCAN+rVV10": [9.4, 11.3, 12.5], "rev-vdW-DF2": [10.2, 11.9, 13.1], "optB88-vdW": [6.3, 8.8, 10.4], "HSE06-D3(BJ)": [8.7, 10.7, 12.1], "ωB97M-V": [8.0, 10.2, 11.6], "spread": [3.9, 3.1, 2.7]}}}, "other_reactions": [{"equation": "[C₂H₂N₃]* + HfCp(NMe₂)₃ → NMe₂* + [C₂H₂N₃]Hf(C₅H₅)(NMe₂)₂, where the inhibitor's group is in square brackets", "doubts": ["Some of these results are doubtful; see the notes after them."], "r²SCAN+rVV10": {"reaction_energy_with_the_by_product_in_the_gas_eV": -0.73}, "notes_on_the_results": {"doubts": ["Its saddle wasn't followed down to the reactants and the products.", "At its path's end the by-product is still bonded to a five-fold atom, so that is only an intermediate, and a higher saddle may follow.", "Other bonds changed too, or an inhibitor was pushed up, and the energies include that."]}}]}}, "comparison": {"about": "These are calculated steps on ideal slabs, and no forecast of whether or where a film grows, even where the methods agree. A rule that we built on such steps called 22 of 50 published cases of selective deposition rightly (44%), where always saying “no selectivity” gets 25. What follows comes from the same states as the rates above. The precursor's uptake is how often an empty site gains it for at least a second. Where the bound molecule stays that long, every collision is assumed to count, less any that a calculated saddle before that state turns back. Otherwise it's the collisions times the chance of its likeliest reaction that leaves its central atom there. It has a range where a product can fall back or carry that atom off, or where the whole molecule, if it ignored its neighbours, would fill most sites but leaves within a second, as the further step that uses that state up takes a second or no time. Where r²SCAN+rVV10 has a by-product leave within that second, its calculated exit is the further step, and gives no range. By our own criterion the inhibitor stays where a lone molecule takes the layer's form within 100 s at 100 Pa, and then can't return to the gas within a second. A form that loses an H to a metal, or an acidic one to a bare metallic nitride's N or a metal's adsorbed O (whose hop to the metal is assumed), stays instead unless it's over 0.2 eV uphill in free energy, with that H adsorbed or gone as H₂ at 0.1 Pa, and always where we lack the H's energy. The layer is then taken to be complete, unless heat removes one of its molecules, or takes one over the top of a scission on a metal (other than a β hydrogen's), within a second, which may only thin it, and the precursor then has no rate. Nor has it where a form that wouldn't last crosses such a top, or loses one of two fragments other than H, sooner than it returns to the gas. Otherwise, where no form stays the surface is taken to be clean, though a few molecules may still break there, and where only another form does, whose layer wasn't calculated, the precursor has no rate. A layer is full by our own cut-off on what a further molecule gains, and a missing molecule's site is as it was before the inhibitor came. Further bonds, cross-links and reactions of a molecule's leftover ligands are left out, and only a few sorts of loss were searched. A form that has given off a by-product is assumed not to return, though on a hydroxylated oxide it might, by taking a neighbouring OH's proton.", "the_inhibitor's_fate": {"W(110)": {"note": "These leave out its decomposition, which has no calculated rate.", "r²SCAN+rVV10": ["stays unless it decomposes", "stays unless it decomposes", "stays unless it decomposes"], "rev-vdW-DF2": ["stays unless it decomposes", "stays unless it decomposes", "stays unless it decomposes"], "optB88-vdW": ["stays unless it decomposes", "stays unless it decomposes", "stays unless it decomposes"]}, "SiO₂": {"r²SCAN+rVV10": ["reacts too slowly to stay", "reacts too slowly to stay", "reacts too slowly to stay"], "rev-vdW-DF2": ["reacts too slowly to stay", "reacts too slowly to stay", "reacts too slowly to stay"], "optB88-vdW": ["reacts too slowly to stay", "reacts too slowly to stay", "is thinned by heat"], "HSE06-D3(BJ)": ["reacts too slowly to stay", "reacts too slowly to stay", "reacts too slowly to stay"], "ωB97M-V": ["reacts too slowly to stay", "reacts too slowly to stay", "reacts too slowly to stay"]}}, "log10_of_the_precursor's_uptake_on_W(110)_over_that_on_SiO₂": {"without the inhibitor": {"r²SCAN+rVV10": [0.0, 0.0, 0.0], "rev-vdW-DF2": [0.0, 0.0, 0.0], "optB88-vdW": [0.0, 0.0, 0.0], "spread": [0.0, 0.0, 0.0]}}, "at_250_C": {"the inhibitor": "By r²SCAN+rVV10, on W(110) the inhibitor stays unless it decomposes, and on SiO₂ it reacts too slowly to stay. On W(110) the layer's form comes from scission of its N–N bond, but a lone molecule mostly reacts by scission of one of its C–H bonds, from which no way to that form was calculated. On W(110) one more molecule would still lower the free energy, by about 1.8 eV, so a real layer is probably denser, and may block better. On W(110) no rate is given for the layer's loss by heat or H₂O. On SiO₂ the inhibitor would react in about 10^2.8 s, so a longer dose or a slightly lower barrier would leave some of it.", "without the inhibitor": "By r²SCAN+rVV10, on W(110) the precursor binds by 4.5 eV and stays, and is assumed to be taken up at every collision, which is an upper limit, as any barrier on its way in is left out. On W(110) its bound state already has a bond far longer than in the gas, and so is partly reacted. On SiO₂ the precursor is taken up by reacting (O–H* + HfCp(NMe₂)₃ → O–Hf(C₅H₅)(NMe₂)₂* + HNMe₂), at about 10^4 s⁻¹. Its calculated uptake is within tenfold on the two by all 3 methods. It's over 1 s⁻¹ on both by all 3 methods."}}, "run_times": {"about": "Measured hours of all the calculations that this pair draws on, most of which other records share. A card is a GPU.", "programs": ["dft", "dft", "PET-MAD-S 1.6.0", "dft-python", "simple-dftd3 1.7"], "r²SCAN+rVV10": {"core_hours": 1591.28, "card_hours": 0.39}, "rev-vdW-DF2": {"core_hours": 138.14}, "optB88-vdW": {"core_hours": 136.26}, "HSE06-D3(BJ)": {"core_hours": 76.16, "card_hours": 0.14}, "ωB97M-V": {"core_hours": 220.88, "card_hours": 0.28}, "searches, and other runs": {"core_hours": 565.38, "card_hours": 0.31}}}